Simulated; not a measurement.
{"formula": "CuFe2S3", "space_group": "Pnma", "property": "the elastic constants, and the bulk, shear and Young's moduli", "method": {"name": "small strains, starting from the crystal as relaxed in r²SCAN+D4", "program": "our DFT code", "run_in": "r²SCAN+D4", "as_run": ["Our DFT code strained the relaxed crystal, in r²SCAN+D4."], "in_general": "The cell is strained slightly along each independent direction, its atoms are relaxed, and the elastic constants are read from the stresses, in the ground state's own method and magnetic order. The moduli are Hill's means for a dense polycrystal at 0 K. They say how a perfect crystal gives at first, and nothing of when it yields or breaks. Our DFT code, VASP or ABINIT gives the forces and stresses, and our own scripts fit the constants to them. Outside our DFT code they also relax the atoms, and they correct VASP's stress for its cutoff."}, "notes": ["Our DFT code strained the relaxed crystal, in r²SCAN+D4."], "structure": {"cell": {"a": 6.19, "b": 10.97, "c": 6.395}, "sites": [["Cu", "4c", 0.1172, 0.25, 0.0807], ["Fe", "8d", 0.1307, 0.0859, 0.5835], ["S", "4c", 0.2525, 0.25, 0.4098], ["S", "8d", 0.2383, 0.5851, 0.4113]], "relaxed_in": "r²SCAN+D4", "starting_structure": "a measured one from the Crystallography Open Database"}, "values": {"bulk_modulus_in_GPa": 72, "shear_modulus_in_GPa": 25, "Young's_modulus_in_GPa": 68}, "notes_on_the_results": {"notes": ["Elastic constants in GPa (atoms relaxed under strains of about 1%, x along a and y in the plane of a and b): C₁₁ = 116, C₁₂ = 48.5, C₁₃ = 50.4, C₂₂ = 110, C₂₃ = 57.5, C₃₃ = 112, C₄₄ = 25.7, C₅₅ = 23.3, C₆₆ = 18.9.", "A polycrystal, by Hill's mean: bulk modulus 72.2 GPa, shear modulus 25.2 GPa, Young's modulus 67.6 GPa, Poisson's ratio 0.34.", "A scan of these strained cells with the program dftd4 found no sharp step in D4."]}, "run_times": {"this_calculation": ["Our DFT code, r²SCAN+D4 relaxation in a fixed cell for the elastic constants, 7 runs (24 atoms, 120 k-points, spin-polarised): from 55 s (2 steps) to 2.9 min (4 steps) on 16 vCPUs, summing to 14 min.", "dftd4, D4 dispersion coefficients under strain (24 atoms): 1 s on 4 vCPUs (AMD EPYC).", "Together these used 3.6 vCPU-hours."]}}